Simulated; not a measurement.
{"material": "monolayer Sb₂Te₃ on 1T-TaS₂", "family": "contacts to monolayer semiconductors", "design": {"channel": "Sb2Te3", "contact": "1T-TaS2", "face": null}, "system": "monolayer Sb₂Te₃ on 1T-TaS₂", "channel": "Sb₂Te₃", "contact": "1T-TaS₂", "contact_structure": "1T", "contact_face": "(0001)", "method": "One unstrained sheet on a slab of the contact, relaxed in r²SCAN+rVV10 by our DFT code, with 0.1 eV of Gaussian smearing, from a structure that the learned potential PET-MAD had chosen and relaxed. The free sheet's HSE06 band edges, with spin–orbit shifts from r²SCAN in VASP, are placed by the electrostatic potential at the sheet's innermost atoms. The values are the cells' weighted mean.", "check_against_measurements": {"summary": "Against published spectra of 18 monolayers on clean conductors (such as those of Bruix et al.), hole barriers were 0.20 eV off (root mean square, and 0.64 at worst), and the change from one channel to another 0.13 eV off, while three monolayer transistors' electron barriers (Xing et al. and Liu et al.) were 0.16 to 0.63 eV under the calculated ones. The change from one contact to another is much less sure: in those spectra it was 0.23 eV off, no better than predicting no change (0.20), and in devices, mostly of thicker flakes that were calculated as one sheet, it was 0.34 eV off against 0.42, a gain that rests on one laboratory's series, with only 5 of 14 large calculated changes measured at half their size or more. One more measured contact gave no result, as its relaxation didn't settle. A later comparison, with one spectrum each of MoSSe, WSSe, PtTe₂, phosphorene, arsenene and PbI₂ (such as that of Sakano et al.), was worse: their hole barriers were 0.38 eV off (0.73 for phosphorene), and a change of channel 0.41 eV, against 0.73 for predicting none. Beyond those, only the dichalcogenides of Mo and W, PtSe₂, InSe and GaSe were compared. The other properties, the metallic compounds and most of the other contacts weren't.", "properties": {"electron barrier": {"bar": "missed, with an error of 0.23 eV in a change of contact in spectra, against 0.20 for predicting no change, though it met the bar in devices and, over all the spectra, for a change of channel", "least_change_taken_as_resolved": "0.45 eV"}, "hole barrier": {"bar": "missed, with an error of 0.23 eV in a change of contact in spectra, against 0.20 for predicting no change, though it met the bar in devices and, over all the spectra, for a change of channel", "least_change_taken_as_resolved": "0.45 eV"}}, "failed": {"a barrier's change between two contacts, against spectra": "an error in a change of 0.23 eV, against a bar of 0.40 and 0.20 for predicting no change, though it beat that against devices"}}, "limits": "This is an ideal, clean and static contact to an undoped sheet, unlike a metal that is evaporated straight onto one. The free sheet's edges are moved rigidly, which leaves out the contact's screening of the gap and the mixing of their states. Barriers read from transistors can be far lower. Only pure Fe, Co and Ni have spin, and no charge density wave is looked for, though a contact's free top layer can relax into one. The sheet can shift one thin slab's work function by up to about 0.3 eV.", "definitions": "The electron barrier is the sheet's conduction edge less the Fermi level, and the hole barrier the Fermi level less its valence edge. The spacing is between the two facing planes of atoms. The work of separation parts the two without letting either relax.", "free_sheet": {"structure": "quintuple layer", "lattice_A": [4.263, 4.263], "ionisation_energy_eV": 5.16, "electron_affinity_eV": 4.426}, "values": {"electron_barrier_eV": 0.444, "hole_barrier_eV": 0.29, "work_function_of_slab_underside_eV": 5.204, "vacuum_level_change_on_adding_sheet_eV": -0.323, "rigid_work_of_separation_J_per_m2": 0.296, "spacing_between_outer_planes_A": 3.306}, "cells": [{"contact_thickness": "2 layers", "contact_strains": [-0.0424, -0.0424], "area_A2": 62.96, "weight": 0.136, "values": {"electron_barrier_eV": 0.361, "hole_barrier_eV": 0.373, "work_function_of_slab_underside_eV": 5.249, "vacuum_level_change_on_adding_sheet_eV": -0.443, "rigid_work_of_separation_J_per_m2": 0.319, "spacing_between_outer_planes_A": 3.277}, "largest_force_eV_per_A": 0.031, "structure_from_learned_potential": {"cell_A": [[8.527, 0.0, 0.0], [-4.263, 7.384, 0.0], [0.0, 0.0, 34.403]], "symbols": ["Sb", "Sb", "Te", "Te", "Te", "Sb", "Sb", "Te", "Te", "Te", "Sb", "Sb", "Te", "Te", "Te", "Sb", "Sb", "Te", "Te", "Te", "S", "S", "S", "S", "S", "S", "S", "Ta", "Ta", "Ta", "Ta", "Ta", "Ta", "Ta", "S", "S", "S", "S", "S", "S", "S", "S", "S", "S", "S", "S", "S", "S", "Ta", "Ta", "Ta", "Ta", "Ta", "Ta", "Ta", "S", "S", "S", "S", "S", "S", "S"], "positions_A": [[0.742, 3.127, 21.725], [0.739, 5.587, 25.69], [2.882, 4.359, 23.705], [0.742, 3.128, 27.396], [0.731, 5.57, 20.011], [-1.391, 6.82, 21.699], [-1.39, 9.279, 25.689], [0.742, 8.052, 23.699], [-1.385, 6.82, 27.403], [-1.393, 9.303, 20.012], [5.009, 3.13, 21.697], [5.003, 5.587, 25.705], [7.134, 4.366, 23.706], [5.002, 3.122, 27.403], [5.007, 5.591, 19.992], [2.877, 6.818, 21.696], [2.871, 9.278, 25.691], [5.002, 8.043, 23.706], [2.871, 6.824, 27.403], [2.896, 9.279, 20.005], [-0.007, 0.007, 16.563], [3.042, 1.038, 16.522], [0.609, 3.17, 16.555], [-1.822, 5.282, 16.561], [6.069, 2.127, 16.526], [3.65, 4.218, 16.567], [1.232, 6.347, 16.521], [1.194, 1.408, 14.967], [4.215, 2.476, 14.959], [1.839, 4.568, 14.968], [-0.6, 6.648, 14.955], [-1.213, 3.539, 14.969], [4.867, 5.628, 14.982], [6.724, 0.393, 14.959], [-0.608, 1.779, 13.371], [2.421, 2.816, 13.373], [0.01, 4.921, 13.372], [-2.436, 7.032, 13.396], [5.474, 3.874, 13.399], [3.05, 5.992, 13.396], [4.872, 0.711, 13.394], [0.0, 0.0, 10.16], [3.045, 1.055, 10.16], [0.609, 3.165, 10.16], [-1.827, 5.274, 10.16], [6.09, 2.11, 10.16], [3.654, 4.22, 10.16], [1.218, 6.329, 10.16], [1.218, 1.406, 8.583], [4.263, 2.461, 8.583], [1.827, 4.571, 8.583], [-0.609, 6.681, 8.583], [-1.218, 3.516, 8.583], [4.872, 5.626, 8.583], [6.7, 0.352, 8.583], [-0.609, 1.758, 7.0], [2.436, 2.813, 7.0], [0.0, 4.923, 7.0], [-2.436, 7.033, 7.0], [5.481, 3.868, 7.0], [3.045, 5.978, 7.0], [4.872, 0.703, 7.0]]}, "structure_after_dft": {"cell_A": [[8.527, 0.0, 0.0], [-4.263, 7.384, 0.0], [0.0, 0.0, 34.403]], "symbols": ["Sb", "Sb", "Te", "Te", "Te", "Sb", "Sb", "Te", "Te", "Te", "Sb", "Sb", "Te", "Te", "Te", "Sb", "Sb", "Te", "Te", "Te", "S", "S", "S", "S", "S", "S", "S", "Ta", "Ta", "Ta", "Ta", "Ta", "Ta", "Ta", "S", "S", "S", "S", "S", "S", "S", "S", "S", "S", "S", "S", "S", "S", "Ta", "Ta", "Ta", "Ta", "Ta", "Ta", "Ta", "S", "S", "S", "S", "S", "S", "S"], "positions_A": [[0.739, 3.129, 21.499], [0.736, 5.592, 25.454], [2.881, 4.36, 23.47], [0.739, 3.13, 27.154], [0.721, 5.563, 19.778], [-1.397, 6.819, 21.468], [-1.389, 9.284, 25.453], [0.738, 8.053, 23.464], [-1.389, 6.822, 27.157], [-1.401, 9.311, 19.779], [5.003, 3.134, 21.464], [5.003, 5.591, 25.461], [7.13, 4.369, 23.472], [5.001, 3.125, 27.158], [4.999, 5.593, 19.761], [2.875, 6.819, 21.463], [2.87, 9.28, 25.457], [4.997, 8.041, 23.472], [2.869, 6.824, 27.158], [2.899, 9.28, 19.773], [-0.004, 0.003, 16.522], [3.041, 1.016, 16.461], [0.612, 3.164, 16.518], [-1.823, 5.276, 16.518], [6.062, 2.135, 16.474], [3.656, 4.216, 16.522], [1.254, 6.343, 16.46], [1.178, 1.408, 14.912], [4.165, 2.459, 14.909], [1.845, 4.529, 14.912], [-0.556, 6.588, 14.904], [-1.189, 3.547, 14.914], [4.872, 5.631, 14.924], [6.746, 0.453, 14.909], [-0.605, 1.782, 13.29], [2.417, 2.802, 13.292], [0.021, 4.906, 13.289], [-2.43, 7.025, 13.361], [5.473, 3.867, 13.368], [3.047, 5.989, 13.368], [4.872, 0.704, 13.351], [0.0, 0.0, 10.441], [3.045, 1.055, 10.441], [0.609, 3.165, 10.441], [-1.827, 5.274, 10.441], [6.09, 2.11, 10.441], [3.654, 4.22, 10.441], [1.218, 6.329, 10.441], [1.218, 1.406, 8.865], [4.263, 2.461, 8.865], [1.827, 4.571, 8.865], [-0.609, 6.681, 8.865], [-1.218, 3.516, 8.865], [4.872, 5.626, 8.865], [6.7, 0.352, 8.865], [-0.609, 1.758, 7.28], [2.436, 2.813, 7.28], [0.0, 4.923, 7.28], [-2.436, 7.033, 7.28], [5.481, 3.868, 7.28], [3.045, 5.978, 7.28], [4.872, 0.703, 7.28]]}}, {"contact_thickness": "2 layers", "contact_strains": [0.0067, 0.0067], "area_A2": 188.89, "weight": 0.864, "values": {"electron_barrier_eV": 0.457, "hole_barrier_eV": 0.277, "work_function_of_slab_underside_eV": 5.197, "vacuum_level_change_on_adding_sheet_eV": -0.304, "rigid_work_of_separation_J_per_m2": 0.293, "spacing_between_outer_planes_A": 3.311}, "largest_force_eV_per_A": 0.012, "structure_from_learned_potential": {"cell_A": [[0.0, 14.769, 0.0], [-12.79, -7.384, 0.0], [0.0, 0.0, 34.027]], "symbols": ["Sb", "Sb", "Te", "Te", "Te", "Sb", "Sb", "Te", "Te", "Te", "Sb", "Sb", "Te", "Te", "Te", "Sb", "Sb", "Te", "Te", "Te", "Sb", "Sb", "Te", "Te", "Te", "Sb", "Sb", "Te", "Te", "Te", "Sb", "Sb", "Te", "Te", "Te", "Sb", "Sb", "Te", "Te", "Te", "Sb", "Sb", "Te", "Te", "Te", "Sb", "Sb", "Te", "Te", "Te", "Sb", "Sb", "Te", "Te", "Te", "Sb", "Sb", "Te", "Te", "Te", "S", "S", "S", "S", "S", "S", "S", "S", "S", "S", "S", "S", "S", "S", "S", "S", "S", "S", "S", "Ta", "Ta", "Ta", "Ta", "Ta", "Ta", "Ta", "Ta", "Ta", "Ta", "Ta", "Ta", "Ta", "Ta", "Ta", "Ta", "Ta", "Ta", "Ta", "S", "S", "S", "S", "S", "S", "S", "S", "S", "S", "S", "S", "S", "S", "S", "S", "S", "S", "S", "S", "S", "S", "S", "S", "S", "S", "S", "S", "S", "S", "S", "S", "S", "S", "S", "S", "S", "S", "Ta", "Ta", "Ta", "Ta", "Ta", "Ta", "Ta", "Ta", "Ta", "Ta", "Ta", "Ta", "Ta", "Ta", "Ta", "Ta", "Ta", "Ta", "Ta", "S", "S", "S", "S", "S", "S", "S", "S", "S", "S", "S", "S", "S", "S", "S", "S", "S", "S", "S"], "positions_A": [[-23.143, 3.793, 21.322], [-23.14, 6.252, 25.312], [-21.008, 5.028, 23.317], [-23.14, 3.799, 27.022], [-23.146, 6.256, 19.621], [-18.864, 3.791, 21.324], [-18.878, 6.255, 25.314], [-16.744, 5.024, 23.328], [-18.874, 3.795, 27.024], [-18.848, 6.243, 19.623], [-21.0, 7.487, 21.317], [-21.008, 9.947, 25.312], [-18.876, 8.714, 23.321], [-21.008, 7.485, 27.021], [-20.992, 9.964, 19.622], [-23.131, 11.19, 21.328], [-23.134, 13.638, 25.319], [-21.0, 12.41, 23.33], [-23.135, 11.178, 27.022], [-23.137, 13.653, 19.629], [-16.736, 7.481, 21.33], [-16.747, 9.953, 25.316], [-14.613, 8.722, 23.327], [-16.746, 7.484, 27.022], [-16.732, 9.942, 19.622], [-18.87, 11.18, 21.317], [-18.873, 13.639, 25.317], [-16.744, 12.413, 23.334], [-18.877, 11.176, 27.025], [-18.872, 13.639, 19.615], [-21.004, 14.871, 21.322], [-21.001, 17.329, 25.314], [-18.872, 16.103, 23.334], [-21.007, 14.875, 27.026], [-21.005, 17.318, 19.627], [-12.479, 7.486, 21.345], [-12.479, 9.948, 25.316], [-10.344, 8.723, 23.326], [-12.479, 7.49, 27.023], [-12.499, 9.934, 19.634], [-14.618, 11.176, 21.327], [-14.616, 13.638, 25.315], [-12.479, 12.415, 23.32], [-14.613, 11.177, 27.023], [-14.621, 13.646, 19.617], [-16.739, 14.873, 21.309], [-16.746, 17.326, 25.316], [-14.61, 16.099, 23.328], [-16.74, 14.871, 27.027], [-16.731, 17.336, 19.624], [-12.48, 14.875, 21.319], [-12.484, 17.326, 25.316], [-10.342, 16.1, 23.315], [-12.477, 14.871, 27.023], [-12.477, 17.358, 19.629], [-14.602, 18.568, 21.338], [-14.614, 21.023, 25.321], [-12.473, 19.792, 23.328], [-14.606, 18.563, 27.024], [-14.595, 21.021, 19.634], [-11.472, -4.277, 16.22], [-8.119, -3.896, 16.105], [-10.128, -1.166, 16.014], [-12.126, 1.59, 16.12], [-6.728, -0.789, 16.045], [-8.748, 1.969, 16.053], [-10.762, 4.7, 16.266], [-3.332, -0.399, 16.28], [-5.35, 2.32, 16.159], [-7.427, 5.09, 16.188], [-9.426, 7.832, 16.223], [0.012, 0.009, 16.345], [-2.046, 2.704, 16.251], [-4.012, 5.486, 16.34], [-6.043, 8.139, 16.329], [-0.679, 5.798, 16.152], [-2.737, 8.554, 16.326], [-4.682, 11.287, 16.176], [-1.304, 11.647, 16.247], [-10.049, -3.248, 14.598], [-6.452, -2.926, 14.699], [-8.527, 0.022, 14.588], [-10.592, 2.953, 14.638], [-4.933, 0.319, 14.658], [-7.004, 3.267, 14.723], [-9.351, 5.98, 14.697], [-1.706, 0.715, 14.734], [-3.754, 3.709, 14.746], [-5.724, 6.259, 14.733], [-7.692, 8.784, 14.716], [-11.332, -6.259, 14.708], [-0.528, 3.686, 14.679], [-2.558, 6.687, 14.719], [-4.52, 9.228, 14.72], [-12.115, -0.31, 14.679], [-1.351, 9.684, 14.729], [-2.935, 12.506, 14.705], [-12.541, 5.556, 14.73], [-11.745, -2.328, 13.195], [-8.303, -1.99, 13.221], [-10.373, 0.832, 13.221], [-12.41, 3.525, 13.235], [-6.884, 1.206, 13.243], [-8.937, 3.948, 13.232], [-11.019, 6.647, 13.116], [-3.538, 1.611, 13.245], [-5.55, 4.322, 13.158], [-7.608, 6.948, 13.199], [-9.628, -5.117, 13.213], [-0.248, 1.902, 13.111], [-2.224, 4.705, 13.192], [-4.266, 7.391, 13.118], [-6.272, 10.048, 13.136], [-0.976, 7.822, 13.136], [-2.971, 10.524, 13.198], [-4.894, -1.592, 13.228], [-1.517, 13.619, 13.131], [-11.444, -4.275, 10.006], [-8.078, -3.886, 10.006], [-10.097, -1.166, 10.006], [-12.117, 1.555, 10.006], [-6.732, -0.777, 10.006], [-8.751, 1.943, 10.006], [-10.77, 4.664, 10.006], [-3.366, -0.389, 10.006], [-5.385, 2.332, 10.006], [-7.405, 5.052, 10.006], [-9.424, 7.773, 10.006], [0.0, 0.0, 10.006], [-2.019, 2.72, 10.006], [-4.039, 5.441, 10.006], [-6.058, 8.162, 10.006], [-0.673, 5.83, 10.006], [-2.693, 8.55, 10.006], [-4.712, 11.271, 10.006], [-1.346, 11.659, 10.006], [-9.873, -3.109, 8.507], [-6.507, -2.72, 8.507], [-8.527, 0.0, 8.507], [-10.546, 2.72, 8.507], [-5.161, 0.389, 8.507], [-7.18, 3.109, 8.507], [-9.2, 5.83, 8.507], [-1.795, 0.777, 8.507], [-3.814, 3.498, 8.507], [-5.834, 6.218, 8.507], [-7.854, 8.939, 8.507], [-11.219, -6.218, 8.507], [-0.449, 3.886, 8.507], [-2.468, 6.607, 8.507], [-4.488, 9.328, 8.507], [-11.892, -0.389, 8.507], [-1.122, 9.716, 8.507], [-3.141, 12.437, 8.507], [-12.566, 5.441, 8.507], [-11.668, -2.332, 7.0], [-8.302, -1.943, 7.0], [-10.322, 0.777, 7.0], [-12.341, 3.498, 7.0], [-6.956, 1.166, 7.0], [-8.975, 3.886, 7.0], [-10.995, 6.607, 7.0], [-3.59, 1.555, 7.0], [-5.61, 4.275, 7.0], [-7.629, 6.996, 7.0], [-9.648, -5.052, 7.0], [-0.224, 1.943, 7.0], [-2.244, 4.664, 7.0], [-4.263, 7.384, 7.0], [-6.283, 10.105, 7.0], [-0.898, 7.773, 7.0], [-2.917, 10.493, 7.0], [-4.936, -1.555, 7.0], [-1.571, 13.603, 7.0]]}, "structure_after_dft": {"cell_A": [[0.0, 14.769, 0.0], [-12.79, -7.384, 0.0], [0.0, 0.0, 34.027]], "symbols": ["Sb", "Sb", "Te", "Te", "Te", "Sb", "Sb", "Te", "Te", "Te", "Sb", "Sb", "Te", "Te", "Te", "Sb", "Sb", "Te", "Te", "Te", "Sb", "Sb", "Te", "Te", "Te", "Sb", "Sb", "Te", "Te", "Te", "Sb", "Sb", "Te", "Te", "Te", "Sb", "Sb", "Te", "Te", "Te", "Sb", "Sb", "Te", "Te", "Te", "Sb", "Sb", "Te", "Te", "Te", "Sb", "Sb", "Te", "Te", "Te", "Sb", "Sb", "Te", "Te", "Te", "S", "S", "S", "S", "S", "S", "S", "S", "S", "S", "S", "S", "S", "S", "S", "S", "S", "S", "S", "Ta", "Ta", "Ta", "Ta", "Ta", "Ta", "Ta", "Ta", "Ta", "Ta", "Ta", "Ta", "Ta", "Ta", "Ta", "Ta", "Ta", "Ta", "Ta", "S", "S", "S", "S", "S", "S", "S", "S", "S", "S", "S", "S", "S", "S", "S", "S", "S", "S", "S", "S", "S", "S", "S", "S", "S", "S", "S", "S", "S", "S", "S", "S", "S", "S", "S", "S", "S", "S", "Ta", "Ta", "Ta", "Ta", "Ta", "Ta", "Ta", "Ta", "Ta", "Ta", "Ta", "Ta", "Ta", "Ta", "Ta", "Ta", "Ta", "Ta", "Ta", "S", "S", "S", "S", "S", "S", "S", "S", "S", "S", "S", "S", "S", "S", "S", "S", "S", "S", "S"], "positions_A": [[-23.152, 3.789, 21.19], [-23.143, 6.255, 25.168], [-21.015, 5.024, 23.163], [-23.149, 3.799, 26.866], [-23.154, 6.258, 19.491], [-18.873, 3.787, 21.181], [-18.879, 6.254, 25.17], [-16.753, 5.023, 23.177], [-18.881, 3.792, 26.867], [-18.859, 6.235, 19.484], [-21.008, 7.486, 21.19], [-21.005, 9.948, 25.167], [-18.877, 8.711, 23.175], [-21.011, 7.481, 26.866], [-20.994, 9.966, 19.483], [-23.142, 11.191, 21.18], [-23.136, 13.636, 25.17], [-21.007, 12.401, 23.188], [-23.137, 11.179, 26.865], [-23.142, 13.656, 19.481], [-16.742, 7.477, 21.18], [-16.747, 9.953, 25.168], [-14.616, 8.719, 23.178], [-16.748, 7.477, 26.865], [-16.744, 9.945, 19.478], [-18.878, 11.178, 21.176], [-18.877, 13.638, 25.165], [-16.746, 12.409, 23.197], [-18.88, 11.172, 26.868], [-18.877, 13.637, 19.484], [-21.012, 14.872, 21.181], [-21.009, 17.326, 25.168], [-18.884, 16.099, 23.195], [-21.015, 14.874, 26.868], [-21.014, 17.308, 19.486], [-12.489, 7.484, 21.185], [-12.484, 9.949, 25.17], [-10.354, 8.717, 23.178], [-12.486, 7.489, 26.864], [-12.514, 9.938, 19.487], [-14.627, 11.173, 21.18], [-14.621, 13.642, 25.168], [-12.483, 12.416, 23.17], [-14.618, 11.177, 26.867], [-14.635, 13.646, 19.483], [-16.747, 14.869, 21.175], [-16.752, 17.327, 25.168], [-14.617, 16.103, 23.186], [-16.746, 14.87, 26.869], [-16.743, 17.32, 19.483], [-12.487, 14.874, 21.185], [-12.487, 17.33, 25.17], [-10.348, 16.1, 23.163], [-12.478, 14.872, 26.866], [-12.485, 17.356, 19.482], [-14.61, 18.563, 21.184], [-14.617, 21.024, 25.17], [-12.483, 19.79, 23.175], [-14.61, 18.561, 26.865], [-14.607, 21.014, 19.481], [-11.456, -4.276, 16.163], [-8.081, -3.878, 16.075], [-10.104, -1.178, 15.983], [-12.112, 1.558, 16.091], [-6.716, -0.775, 16.01], [-8.755, 1.964, 16.018], [-10.764, 4.704, 16.213], [-3.328, -0.397, 16.221], [-5.376, 2.337, 16.123], [-7.41, 5.113, 16.154], [-9.415, 7.839, 16.193], [0.019, 0.011, 16.396], [-2.047, 2.702, 16.198], [-4.03, 5.485, 16.339], [-6.013, 8.16, 16.325], [-0.692, 5.794, 16.116], [-2.709, 8.523, 16.316], [-4.66, 11.263, 16.136], [-1.298, 11.64, 16.211], [-9.991, -3.264, 14.55], [-6.409, -2.89, 14.659], [-8.52, 0.024, 14.551], [-10.619, 2.935, 14.597], [-4.937, 0.37, 14.609], [-7.053, 3.287, 14.68], [-9.315, 5.968, 14.668], [-1.622, 0.708, 14.719], [-3.788, 3.73, 14.716], [-5.705, 6.307, 14.695], [-7.658, 8.798, 14.7], [-11.349, -6.324, 14.703], [-0.512, 3.712, 14.644], [-2.603, 6.651, 14.681], [-4.457, 9.183, 14.683], [-12.083, -0.362, 14.646], [-1.332, 9.648, 14.707], [-2.954, 12.492, 14.671], [-12.584, 5.615, 14.72], [-11.708, -2.345, 13.144], [-8.285, -1.985, 13.169], [-10.365, 0.82, 13.174], [-12.428, 3.547, 13.216], [-6.89, 1.212, 13.191], [-8.962, 3.936, 13.177], [-11.016, 6.619, 13.088], [-3.5, 1.619, 13.226], [-5.563, 4.334, 13.129], [-7.596, 6.95, 13.165], [-9.626, -5.156, 13.197], [-0.219, 1.906, 13.078], [-2.223, 4.703, 13.152], [-4.259, 7.387, 13.04], [-6.246, 10.048, 13.121], [-0.968, 7.795, 13.123], [-2.963, 10.51, 13.165], [-4.888, -1.562, 13.174], [-1.536, 13.624, 13.088], [-11.444, -4.275, 10.206], [-8.078, -3.886, 10.206], [-10.097, -1.166, 10.206], [-12.117, 1.555, 10.206], [-6.732, -0.777, 10.206], [-8.751, 1.943, 10.206], [-10.77, 4.664, 10.206], [-3.366, -0.389, 10.206], [-5.385, 2.332, 10.206], [-7.405, 5.052, 10.206], [-9.424, 7.773, 10.206], [0.0, 0.0, 10.206], [-2.019, 2.72, 10.206], [-4.039, 5.441, 10.206], [-6.058, 8.162, 10.206], [-0.673, 5.83, 10.206], [-2.693, 8.55, 10.206], [-4.712, 11.271, 10.206], [-1.346, 11.659, 10.206], [-9.873, -3.109, 8.699], [-6.507, -2.72, 8.699], [-8.527, 0.0, 8.699], [-10.546, 2.72, 8.699], [-5.161, 0.389, 8.699], [-7.18, 3.109, 8.699], [-9.2, 5.83, 8.699], [-1.795, 0.777, 8.699], [-3.814, 3.498, 8.699], [-5.834, 6.218, 8.699], [-7.854, 8.939, 8.699], [-11.219, -6.218, 8.699], [-0.449, 3.886, 8.699], [-2.468, 6.607, 8.699], [-4.488, 9.328, 8.699], [-11.892, -0.389, 8.699], [-1.122, 9.716, 8.699], [-3.141, 12.437, 8.699], [-12.566, 5.441, 8.699], [-11.668, -2.332, 7.187], [-8.302, -1.943, 7.187], [-10.322, 0.777, 7.187], [-12.341, 3.498, 7.187], [-6.956, 1.166, 7.187], [-8.975, 3.886, 7.187], [-10.995, 6.607, 7.187], [-3.59, 1.555, 7.187], [-5.61, 4.275, 7.187], [-7.629, 6.996, 7.187], [-9.648, -5.052, 7.187], [-0.224, 1.943, 7.187], [-2.244, 4.664, 7.187], [-4.263, 7.384, 7.187], [-6.283, 10.105, 7.187], [-0.898, 7.773, 7.187], [-2.917, 10.493, 7.187], [-4.936, -1.555, 7.187], [-1.571, 13.603, 7.187]]}}], "notes_on_the_results": {"notes": ["in the first cell, the contact's top layer has distorted, by up to 0.11 Å, as in a charge density wave that fits this cell or by the sheet's pull, while the slab's bottom was held flat, so the barriers and the step in the vacuum level include any change that this makes in the contact", "in the second cell, the contact's top layer has distorted, by up to 0.24 Å, as in a charge density wave that fits this cell or by the sheet's pull, while the slab's bottom was held flat, so the barriers and the step in the vacuum level include any change that this makes in the contact"]}, "run_times": ["starting structure from the learned potential PET-MAD, 2 runs (62 to 174 atoms): 56 to 136 s each on 16 vCPUs (Intel Xeon).", "r²SCAN+rVV10 relaxation in our DFT code (62 atoms): 1,294 s on 16 vCPUs (Intel Xeon).", "r²SCAN+rVV10 single point in our DFT code (62 atoms): 190 s on 16 vCPUs (AMD EPYC).", "r²SCAN+rVV10 single points on the whole and its two parts in our DFT code (62 atoms): 213 s on 16 vCPUs (Intel Xeon).", "r²SCAN+rVV10 relaxation in our DFT code (174 atoms): 5,125 s on 60 vCPUs (Intel Xeon).", "r²SCAN+rVV10 single point in our DFT code (174 atoms): 577 s on 60 vCPUs (Intel Xeon).", "r²SCAN+rVV10 single points on the whole and its two parts in our DFT code (174 atoms): 337 s on 60 vCPUs (AMD EPYC)."]}